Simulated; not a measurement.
{"material": "amorphous Ti₀.₈Hf₀.₂O₂ on InP", "family": "amorphous insulators on silicon, germanium and other cubic channels", "design": {"channel": "InP", "host": "Ti", "guest": "Hf", "share": 0.2, "nitrogen": 0}, "what": "one cell of amorphous Ti₀.₈Hf₀.₂O₂", "formula": "Hf7Ti28O70", "method": "Quenched from the melt with the learned potential PET-MAD, which also gave the vibrations, and relaxed with its cell in r²SCAN (our DFT code). The gap with vibrations is from one snapshot, so its difference from the gap at rest is noisy. A gap is at Γ. It passes over one filled level for every 20 anions, and up to as many empty ones that are spread over fewer than ten atoms. Our DFT code is version 0.2.0, and VASP is version 6.6.1, in our patched build r10. PET-MAD gives forces in two ways, as the gradient of its energy and by a quicker direct prediction, which needn't agree with it. This cell was quenched with the gradient, and the glasses in the method's own check against measurements with the direct forces. The optical permittivity is from r²SCAN in VASP.", "check_against_measurements": {"summary": "This method failed its check, against internal photoemission from one group on 12 channels and photoemission from seven groups on silicon. Between channels, a change in the insulator's conduction edge over the channel's valence edge was 0.68 eV off (root mean square), where 0.5 was allowed and predicting no change gives 0.70. A change of insulator was 0.69 eV off for electrons, against 0.64, and 0.87 for holes, against 0.92. Without silica, both were about twice as far off as predicting no change. Against internal photoemission, the conduction edges of insulators other than silica lay 0.5 eV too low on silicon, on average, and 0.5 eV too high on germanium. Barriers for holes were 0.7 eV too high on average, and Al₂O₃'s and HfO₂'s on silicon 0.9 to 2.3 eV too high. Nine of the alloy channels weren't compared, SiGe among them. The channel's gap, which the barrier for electrons subtracts, is unchecked, as are the density, the permittivity and the bonds.", "properties": {}}, "caveats": ["By our own rule, a cell is partly crystallised if its cations' strongest Bragg peak is over half a perfect crystal's. Glassy ones have 0.15 to 0.4 of it, and some lie between.", "The hybrid's gaps of these glasses can miss those of real films by about 2 eV either way. Silica's is 9.9 eV against a measured 8.9 (Afanas'ev and Stesmans, 2000)."], "quench_ps": 14.1, "partly_crystallised": false, "density_g_cm3": 4.276, "optical_permittivity_zz": 4.386, "gap_ev": {"r2scan": 3.332, "hse06": 4.52, "dielectric_dependent_pbe0": 5.075, "dielectric_dependent_pbe0_with_vibrations": 4.728}, "cations": {"Hf": {"anions_around": 6.286, "median_bond_angstrom": 2.088}, "Ti": {"anions_around": 5.25, "median_bond_angstrom": 1.909}}, "largest_force_left_ev_angstrom": 0.053, "structure_from_learned_potential": {"lattice_angstrom": [[11.304, 0.0, 0.0], [0.0, 11.304, 0.0], [0.0, 0.0, 11.304]], "sites_fractional": [["Ti", 0.2674, 0.0782, 0.7533], ["O", 0.8995, 0.3431, 0.9423], ["Ti", 0.093, 0.9771, 0.9085], ["Ti", 0.4594, 0.9715, 0.5819], ["Hf", 0.0634, 0.5718, 0.6383], ["O", 0.1144, 0.0756, 0.039], ["O", 0.527, 0.8117, 0.9884], ["Ti", 0.2545, 0.772, 0.7132], ["Ti", 0.7186, 0.7516, 0.3369], ["O", 0.1949, 0.6841, 0.5759], ["Ti", 0.1917, 0.4305, 0.0729], ["O", 0.7467, 0.3781, 0.3865], ["O", 0.5371, 0.9382, 0.2045], ["O", 0.769, 0.8367, 0.7098], ["O", 0.1147, 0.1181, 0.7849], ["O", 0.9934, 0.3221, 0.3418], ["O", 0.9852, 0.4863, 0.4878], ["Ti", 0.8757, 0.3872, 0.7885], ["O", 0.6247, 0.3514, 0.6031], ["O", 0.2266, 0.2564, 0.1669], ["O", 0.7416, 0.0799, 0.8335], ["Ti", 0.2824, 0.6393, 0.2499], ["O", 0.4298, 0.4077, 0.6883], ["Hf", 0.7468, 0.7069, 0.005], ["Hf", 0.4022, 0.3544, 0.8642], ["O", 0.282, 0.0101, 0.9075], ["Ti", 0.7994, 0.735, 0.5867], ["O", 0.3159, 0.0411, 0.597], ["O", 0.3445, 0.2151, 0.7449], ["O", 0.3335, 0.7255, 0.1291], ["O", 0.914, 0.2684, 0.685], ["O", 0.5317, 0.0329, 0.9623], ["O", 0.5022, 0.3748, 0.027], ["O", 0.5315, 0.9151, 0.7411], ["Hf", 0.8335, 0.1644, 0.003], ["O", 0.2967, 0.9198, 0.3585], ["O", 0.9063, 0.5033, 0.2035], ["Ti", 0.1832, 0.0503, 0.4208], ["Hf", 0.5434, 0.1955, 0.0528], ["O", 0.3155, 0.1372, 0.3642], ["O", 0.9414, 0.0499, 0.914], ["O", 0.3289, 0.9893, 0.1357], ["Ti", 0.4711, 0.6804, 0.5109], ["Ti", 0.0991, 0.345, 0.4891], ["O", 0.1192, 0.9098, 0.4845], ["Ti", 0.5292, 0.7644, 0.812], ["O", 0.9187, 0.0105, 0.6761], ["O", 0.7185, 0.5975, 0.6269], ["Ti", 0.6297, 0.9308, 0.0764], ["O", 0.9475, 0.7008, 0.6002], ["O", 0.4999, 0.6612, 0.6827], ["O", 0.6984, 0.2834, 0.0142], ["O", 0.3696, 0.2076, 0.9837], ["Ti", 0.2169, 0.7937, 0.4412], ["Ti", 0.8438, 0.9344, 0.8129], ["O", 0.785, 0.6112, 0.3683], ["O", 0.7195, 0.4276, 0.7984], ["O", 0.0988, 0.5667, 0.0359], ["O", 0.2833, 0.4802, 0.2022], ["O", 0.9152, 0.6579, 0.9897], ["Ti", 0.0668, 0.7101, 0.9293], ["O", 0.0974, 0.171, 0.5294], ["O", 0.3615, 0.6688, 0.3879], ["O", 0.7013, 0.0774, 0.0945], ["Ti", 0.6437, 0.4294, 0.9531], ["Ti", 0.2652, 0.1206, 0.0678], ["O", 0.5078, 0.9937, 0.4347], ["O", 0.7592, 0.8805, 0.9568], ["O", 0.184, 0.9045, 0.7422], ["O", 0.542, 0.1086, 0.6444], ["O", 0.6585, 0.6816, 0.8573], ["Ti", 0.4855, 0.2696, 0.623], ["O", 0.5838, 0.7531, 0.4339], ["Ti", 0.5953, 0.5056, 0.6874], ["Hf", 0.3513, 0.8546, 0.0127], ["O", 0.912, 0.1802, 0.154], ["Ti", 0.0441, 0.2301, 0.2206], ["O", 0.1607, 0.8276, 0.9899], ["Ti", 0.0022, 0.1377, 0.6631], ["O", 0.5062, 0.4129, 0.2927], ["O", 0.3712, 0.8163, 0.5783], ["O", 0.2513, 0.414, 0.9298], ["Ti", 0.5865, 0.078, 0.8069], ["O", 0.4643, 0.2816, 0.463], ["O", 0.5508, 0.2331, 0.8395], ["Ti", 0.4211, 0.0168, 0.2966], ["O", 0.3596, 0.7677, 0.8448], ["O", 0.7111, 0.7831, 0.1661], ["O", 0.1417, 0.4114, 0.6264], ["O", 0.1428, 0.6645, 0.7925], ["O", 0.2293, 0.3626, 0.4071], ["O", 0.7401, 0.5257, 0.0383], ["O", 0.5319, 0.5287, 0.5078], ["Hf", 0.3601, 0.3071, 0.3006], ["O", 0.4672, 0.1744, 0.2116], ["O", 0.9598, 0.5167, 0.7749], ["Ti", 0.8738, 0.4681, 0.3633], ["O", 0.9832, 0.8432, 0.8629], ["O", 0.0476, 0.3633, 0.1003], ["O", 0.1539, 0.7102, 0.3148], ["Ti", 0.5878, 0.3982, 0.4263], ["O", 0.525, 0.4951, 0.8525], ["O", 0.0928, 0.0935, 0.3008], ["Ti", 0.9367, 0.4896, 0.0548], ["O", 0.798, 0.8305, 0.4432]]}, "structure_after_r2scan": {"lattice_angstrom": [[11.696, 0.112, 0.044], [0.112, 11.115, 0.124], [0.044, 0.124, 11.083]], "sites_fractional": [["Ti", 0.264, 0.0874, 0.7513], ["O", 0.8934, 0.3351, 0.9429], ["Ti", 0.0897, 0.9838, 0.9095], ["Ti", 0.4556, 0.9675, 0.5873], ["Hf", 0.0614, 0.5711, 0.6426], ["O", 0.1168, 0.086, 0.0366], ["O", 0.5179, 0.8167, 0.9878], ["Ti", 0.2498, 0.7705, 0.7174], ["Ti", 0.7145, 0.7473, 0.338], ["O", 0.1927, 0.6803, 0.5803], ["Ti", 0.1917, 0.4287, 0.0733], ["O", 0.7477, 0.3723, 0.3847], ["O", 0.5313, 0.936, 0.2048], ["O", 0.7756, 0.8393, 0.716], ["O", 0.1117, 0.124, 0.7845], ["O", 0.9967, 0.3171, 0.3388], ["O", 0.9833, 0.4856, 0.4872], ["Ti", 0.8724, 0.3842, 0.7868], ["O", 0.623, 0.3466, 0.6015], ["O", 0.2272, 0.2593, 0.1653], ["O", 0.7416, 0.0847, 0.8307], ["Ti", 0.2841, 0.6346, 0.252], ["O", 0.4301, 0.4163, 0.6834], ["Hf", 0.7553, 0.7041, 0.0064], ["Hf", 0.4059, 0.363, 0.8644], ["O", 0.2832, 0.0164, 0.9059], ["Ti", 0.8046, 0.7369, 0.5921], ["O", 0.3161, 0.0411, 0.5997], ["O", 0.342, 0.2226, 0.747], ["O", 0.3345, 0.7229, 0.1291], ["O", 0.9147, 0.2718, 0.6759], ["O", 0.5366, 0.0375, 0.96], ["O", 0.5045, 0.3795, 0.0255], ["O", 0.5328, 0.9095, 0.7434], ["Hf", 0.826, 0.1611, 0.0092], ["O", 0.2983, 0.9163, 0.3593], ["O", 0.9084, 0.4972, 0.2013], ["Ti", 0.1858, 0.0488, 0.4197], ["Hf", 0.5426, 0.1975, 0.0554], ["O", 0.3139, 0.138, 0.3652], ["O", 0.9394, 0.0547, 0.9192], ["O", 0.3281, 0.9916, 0.135], ["Ti", 0.4721, 0.6796, 0.5083], ["Ti", 0.1003, 0.3475, 0.4856], ["O", 0.1245, 0.9089, 0.4887], ["Ti", 0.5276, 0.7585, 0.8183], ["O", 0.9237, 0.0112, 0.6765], ["O", 0.724, 0.5976, 0.6255], ["Ti", 0.6259, 0.9277, 0.0784], ["O", 0.9497, 0.7029, 0.6001], ["O", 0.5116, 0.6636, 0.677], ["O", 0.693, 0.2822, 0.0123], ["O", 0.3756, 0.2122, 0.9857], ["Ti", 0.2196, 0.7898, 0.4438], ["Ti", 0.8454, 0.9395, 0.8165], ["O", 0.7849, 0.6062, 0.3652], ["O", 0.7197, 0.4255, 0.7964], ["O", 0.0986, 0.5675, 0.0418], ["O", 0.2867, 0.4761, 0.1995], ["O", 0.9183, 0.6564, 0.9906], ["Ti", 0.0678, 0.7138, 0.9372], ["O", 0.1017, 0.1702, 0.5266], ["O", 0.3597, 0.662, 0.3915], ["O", 0.695, 0.0744, 0.1014], ["Ti", 0.6442, 0.4338, 0.952], ["Ti", 0.2662, 0.1251, 0.0637], ["O", 0.502, 0.991, 0.4373], ["O", 0.7589, 0.8826, 0.9597], ["O", 0.1811, 0.9067, 0.7467], ["O", 0.534, 0.1061, 0.6433], ["O", 0.6594, 0.6834, 0.8642], ["Ti", 0.4842, 0.2739, 0.6249], ["O", 0.5768, 0.7537, 0.4225], ["Ti", 0.6024, 0.5059, 0.6814], ["Hf", 0.347, 0.8549, 0.0104], ["O", 0.9097, 0.1755, 0.1576], ["Ti", 0.0427, 0.2238, 0.2133], ["O", 0.1608, 0.8332, 0.9928], ["Ti", 0.0038, 0.1393, 0.6597], ["O", 0.5072, 0.4124, 0.2868], ["O", 0.3654, 0.8116, 0.5808], ["O", 0.2573, 0.4231, 0.9302], ["Ti", 0.5895, 0.0806, 0.8043], ["O", 0.4616, 0.2847, 0.462], ["O", 0.5482, 0.2377, 0.8311], ["Ti", 0.4183, 0.0165, 0.2978], ["O", 0.3581, 0.7619, 0.8441], ["O", 0.7061, 0.78, 0.1658], ["O", 0.1367, 0.4074, 0.6288], ["O", 0.1381, 0.6637, 0.7983], ["O", 0.2285, 0.3689, 0.4062], ["O", 0.7459, 0.5211, 0.0372], ["O", 0.5426, 0.5294, 0.5001], ["Hf", 0.3602, 0.3107, 0.3012], ["O", 0.4665, 0.1751, 0.2162], ["O", 0.9574, 0.5129, 0.7799], ["Ti", 0.8737, 0.4603, 0.3642], ["O", 0.9838, 0.8481, 0.8707], ["O", 0.05, 0.3564, 0.0893], ["O", 0.1589, 0.7075, 0.3159], ["Ti", 0.5903, 0.3934, 0.4194], ["O", 0.5293, 0.5013, 0.8467], ["O", 0.099, 0.0869, 0.2949], ["Ti", 0.9393, 0.4842, 0.0502], ["O", 0.7878, 0.829, 0.4463]]}, "run_times": ["r²SCAN and HSE06 on the channel's crystal in our DFT code (8 atoms): 28 s on 16 vCPUs (AMD EPYC).", "melt and quench of the insulator on the channel with PET-MAD, 10 runs (250 atoms): 639 to 1,597 s each on 16 vCPUs (AMD EPYC, Intel Xeon).", "r²SCAN relaxation of the stack in our DFT code, 10 runs (250 atoms): 276 to 652 s each on 16 vCPUs (AMD EPYC, Intel Xeon).", "melt, quench and vibrations of the glass with PET-MAD, on its energy's gradient, 6 runs (105 atoms): 3,963 to 4,126 s each on 4 vCPUs (AMD EPYC).", "r²SCAN relaxation of the glass in our DFT code, 6 runs (105 atoms): 159 to 551 s each on 16 vCPUs (AMD EPYC, Intel Xeon).", "levels of the glass in our DFT code, once with HSE06 and twice with dielectric-dependent PBE0, 6 runs (105 atoms): 315 to 553 s each on 16 vCPUs (AMD EPYC, Intel Xeon)."]}